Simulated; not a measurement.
{"film": "amorphous In–Ga–Zn oxide (In:Ga:Zn = 2:1:1)", "defect": "an oxygen vacancy", "method": "Plane-wave PAW DFT in VASP 6.6.1, with the potentials In_d, Ga_d_GW, Zn, O and H, at 450 eV, in a periodic amorphous cell of about 72 metal atoms, made self-consistent at the one k-point (¼, ¼, ¼). Each run begins with a rough one in PBEsol, which in a charged cell gives a BRMIX warning, as it starts from neutral atoms. Every run is a single point at a structure that r²SCAN relaxed in our DFT code, in a cell that a learned potential had quenched. A defect's structure is a minimum from a search about one site. It needn't be the lowest there, nor its charge the stable one. The cell has one defect for about 100 O, and a uniform background cancels any charge. Its O are matched to the perfect film's by the least movement, which also names any vacant site, and a distance from the defect is from the nearest of that site and its H. r²SCAN and LAK are meta-GGAs, and HSE06 is a screened hybrid. A quadrupole coupling, as NMR sees it, is C_Q = eQV_zz/h, where V_zz is the largest principal value in size of the electric field gradient at the nucleus, with the atoms at rest and no spin. η is that tensor's asymmetry, from 0 to 1, and near 1 the sign of C_Q means little. Q is 2.85783 for ²H, −25.58 for ¹⁷O, 772 for ¹¹⁵In, 107 for ⁷¹Ga and 122 for ⁶⁷Zn, in mb (Pyykkö, Mol. Phys. 116, 1328, 2018), the last good to 8%. The cores are frozen, so their polarisation is left out. The atoms described are any H, any hydroxyl's O, the nearest metal to any H on metal and, where electrons are trapped, the nearby metal or pair of metals whose spheres gain most s electrons in r²SCAN. Beside an H, those must also match the metals that hold the electrons in our DFT code. If that leaves no O or no metal, the most changed one is added, which is that within 4 Å whose 1s level the defect moves most, up or down. In, Ga and Zn count as bonded to O within 2.65, 2.35 and 2.5 Å, and to H within 2.45, 2.2 and 2.25, and H to O within 1.3.", "film's_making": "The film is modelled by 8 cubic, periodic and stoichiometric cells of 171 atoms, with no surface and no hydrogen of their own. A learned potential cooled each from a melt, at 10 K/ps from 1,900 to 700 K, at no pressure. r²SCAN relaxed the cells to zero pressure, though a cube keeps a shear stress of about 1 GPa, and aged them: it put a vacancy (neutral, and +2) or a proton at each O, or a hydride beside each metal atom, relaxed, undid that and relaxed again, and kept any form that was over 0.04 eV lower with no O–O or metal–metal bond. A wider search can still find lower ones. A sputtered or ALD film isn't made so, and its structure may differ.", "known_errors": "Against PySCF's r²SCAN with all electrons in 11 small molecules, the gradients at In, Ga and Zn were on average 10 to 12% too small with the usual potentials, and 2 to 4% with semicore ones, which free the next s and p shells. With either they were about 4% too small at O, and 3% too large at H. In four cells of amorphous InGaZnO₄, semicore potentials raised In's by 10%, Ga's by 9% and Zn's by 4%. No value here is corrected for that. In five defects' cells with the usual potentials, a cutoff of 600 eV or four k-points moved an element's in r²SCAN by under 1% on average. No larger cell was tried, and no second code has repeated a film.", "lab_check": "Against seven measured couplings of Zn, Ga and O in crystalline oxides and hydroxides, r²SCAN's median miss was 20%, which misses our bar of 15%, LAK's 20% and HSE06's 18%. r²SCAN's were 20 to 26% too small at three Ga, 43% at the one Zn, and up to 17% too large at three O. With semicore potentials, which we tried afterwards, its median miss was 18%. We found none at In or H, or in a film.", "series": "Quadrupole couplings: oxygen vacancies in amorphous In–Ga–Zn oxide (In:Ga:Zn = 2:1:1)", "cell": {"name": "cell 2, site 84, from a later search", "atoms_with_no_defect": "In36 Ga18 Zn18 O99", "side_Å": 13.01, "film's_density_g/cm³": 6.1}, "charge": "0", "metals_about_the_vacant_site_in_the_perfect_film": "In2GaZn", "atoms_within_4_Å_of_the_defect_or_described_below,_by_their_numbers_in_this_cell,_xyz_in_Å": "the vacant site: 0.00 0.00 0.00; O 107: 0.28 -1.37 -1.24; O 83: -1.36 1.21 -1.01; Ga 37: -0.42 0.11 -2.13; Zn 65: 1.98 -0.91 0.25; In 21: -0.96 -2.13 0.23; In 2: -0.77 2.34 0.81; O 152: 0.81 -2.09 1.47; O 94: 2.67 0.71 -0.85; In 0: 0.95 1.07 2.65; O 157: 2.70 0.14 1.80; O 114: -2.89 -1.51 -0.44; O 100: 0.87 1.00 -3.03; O 72: -1.85 -1.90 2.13; O 149: 0.92 3.35 -0.68; Zn 68: 1.93 2.27 -1.91; O 161: -2.76 1.71 1.41; Zn 55: -0.19 -1.76 3.19; In 7: -3.31 -0.40 1.49; O 147: -1.76 -0.69 -3.21; O 79: 2.92 -2.05 -1.16; Zn 60: -3.36 -0.11 -1.73; O 140: 0.70 3.25 2.05; Ga 44: -2.23 2.73 -1.76; In 16: 1.37 -3.16 -1.97", "about_this_form": ["In r²SCAN this form's highest filled level lies 0.3 to 0.7 eV under the conduction edge. ", "The perfect film here is a lower form of the cell, to which the search for this defect led.", "The film doesn't go back once this defect is undone, so its changes include a lasting rearrangement."], "nuclei": [{"nucleus": "¹⁷O of atom 147", "is": "the most changed O within 4 Å", "neighbours_(and_how_many_O_each_metal_has)": "Ga at 1.90 Å (4 O), In at 2.11 Å (5 O), In at 2.21 Å (6 O), Zn at 2.25 Å (5 O)", "from_the_defect_Å": 3.72, "in_the_perfect_film": "Ga at 2.06 Å (5 O), Zn at 2.09 Å (5 O), In at 2.11 Å (6 O), In at 2.23 Å (6 O)", "moved_from_there_Å": 0.24, "in_the_perfect_film_in_r²SCAN": {"C_Q_MHz": 1.57, "η": 0.99}, "C_Q_MHz": {"r²SCAN": 2.98, "LAK": 2.83, "HSE06": 3.13}, "η": {"r²SCAN": 0.81, "LAK": 0.84, "HSE06": 0.76}}, {"nucleus": "¹¹⁵In of atom 0", "is": "a metal with a share of the trapped electrons", "neighbours": "O at 2.11, 2.16, 2.27 and 2.48 Å; nearest metal In at 2.82 Å", "from_the_defect_Å": 3.01, "in_the_perfect_film": "O at 2.02, 2.04, 2.10 and 2.10 Å; nearest metal Zn at 3.17 Å", "moved_from_there_Å": 0.67, "s_electrons_gained_in_r²SCAN": 0.16, "in_the_perfect_film_in_r²SCAN": {"C_Q_MHz": -232, "η": 0.34}, "C_Q_MHz": {"r²SCAN": -366, "LAK": -376, "HSE06": -391}, "η": {"r²SCAN": 0.65, "LAK": 0.62, "HSE06": 0.64}}, {"nucleus": "¹¹⁵In of atom 2", "is": "a metal with a share of the trapped electrons", "neighbours": "O at 2.07, 2.12, 2.17, 2.22 and 2.46 Å; nearest metal In at 2.82 Å", "from_the_defect_Å": 2.6, "in_the_perfect_film": "O at 2.11, 2.15, 2.21, 2.22, 2.26 and 2.28 Å; nearest metal Ga at 3.05 Å", "moved_from_there_Å": 0.4, "s_electrons_gained_in_r²SCAN": 0.07, "in_the_perfect_film_in_r²SCAN": {"C_Q_MHz": 73, "η": 0.97}, "C_Q_MHz": {"r²SCAN": 274, "LAK": 274, "HSE06": 289}, "η": {"r²SCAN": 0.82, "LAK": 0.83, "HSE06": 0.81}}], "other_atoms_within_4_Å": {"columns": "the atom (and its neighbours), its distance from the defect in Å, C_Q in MHz in the perfect film in r²SCAN, the same here in r²SCAN, LAK and HSE06, and η here in r²SCAN", "rows": ["O 107 (In2GaZn, was In3Ga) 1.87 2.75 2.83 2.66 3.00 0.84", "O 83 (InGa2, was InGa2Zn) 2.08 -3.21 3.55 3.34 3.70 0.83", "Ga 37 (4 O, was 5 O) 2.17 12.2 14.5 14.5 15.1 0.69", "Zn 65 (5 O) 2.20 6.9 25.9 26.6 26.0 0.22", "In 21 (5 O, was 6 O) 2.35 103 163 161 171 0.79", "O 152 (In2Zn2) 2.68 2.24 2.35 2.22 2.46 0.28", "O 94 (In2Zn2) 2.90 -2.35 -1.17 -1.05 -1.34 0.76", "O 157 (In3Zn) 3.25 -2.05 1.81 1.67 1.91 0.43", "O 114 (In2GaZn) 3.29 -2.77 -2.19 -2.09 -2.29 0.59", "O 100 (InGaZn, was In2GaZn) 3.31 4.22 5.41 5.12 5.59 0.25", "O 72 (In3Zn) 3.41 2.35 1.74 1.78 1.72 0.80", "O 149 (In3Zn) 3.54 1.74 1.92 1.89 2.01 0.50", "Zn 68 (4 O) 3.54 18.3 18.8 19.2 19.1 0.46", "O 161 (In2Ga) 3.54 4.61 3.32 3.04 3.52 0.23", "Zn 55 (4 O) 3.65 -16.9 26.2 26.7 26.3 0.46", "In 7 (6 O) 3.66 192 198 195 210 0.06", "O 79 (In2GaZn) 3.75 -1.91 -2.08 -1.96 -2.19 0.76", "Zn 60 (5 O) 3.78 18.6 -25.9 -26.4 -26.8 0.97", "O 140 (In3Zn) 3.90 3.08 2.06 1.91 2.14 0.66", "Ga 44 (5 O) 3.94 -17.8 9.7 9.7 10.1 0.45", "In 16 (6 O, was 5 O) 3.97 116 -232 -231 -244 0.67"]}, "run_times": ["r²SCAN ground state, with core levels and field gradients, in VASP, 2 runs (170 to 171 atoms): 642 to 908 s each on 16 vCPUs (AMD EPYC).", "LAK ground state, with core levels and field gradients, in VASP (170 atoms): 1,091 s on 16 vCPUs (AMD EPYC).", "HSE06 ground state, with core levels and field gradients, in VASP (170 atoms): 4,071 s on 16 vCPUs (AMD EPYC)."]}